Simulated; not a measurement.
{"formula": "Mg6Ir2Pd", "space_group": "P-3m1", "property": "relaxed structure and formation energy", "method": {"name": "r²SCAN", "program": "our DFT code", "known_error": "On alloys and other crystals with few anions or none in our tests, it missed measured formation enthalpies by 0.05 eV per atom and volumes by 1.5% on average. Its competing phases and elements may have used any of our builds. Put on one zero, their energies agreed within 0.13 meV per atom in nine of ten, but about one magnetic run in fifty ended in another state."}, "notes": ["A learned potential took the relaxation's first steps, and DFT finished it. No distortion of lower symmetry was looked for, except any that an order of spins or orbitals brings, so the crystal may be unstable against one.", "The values with spin–orbit coupling rest on a further run, with no atom moved. All the others leave it out. In our tests on six compounds, our DFT code and VASP differed by 0.01 eV per atom on average in the coupling's effect on the formation energy.", "The hull is built from a list of measured and predicted phases of these elements, in the same method. Most of those were relaxed by a learned potential and then loosely by DFT, which in a few left the potential's cell as it was.", "In our tests the cohesive energies of 22 transition metals missed by 0.4 eV per atom on average, and a compound carries its elements' errors in proportion.", "The states at the Fermi level are averaged over about 0.1 eV.", "A label such as Mg1 counts that element's sites, in the structure's order.", "The formation energy is relative to hcp Mg, fcc Ir and fcc Pd (ferromagnetic in r²SCAN, unlike the real metal; the moments lower that metal by about 10 meV per Pd atom).", "Our list of phases has no other structure of this formula, so none was compared."], "values": {"formation_energy_eV_per_atom": -0.416, "energy_above_hull_meV_per_atom": 24, "cohesive_energy_eV_per_atom": 3.59, "band_gap_eV": 0.0, "states_at_fermi_level_per_eV_per_atom": 0.22, "unenhanced_sommerfeld_coefficient_mJ_per_K2_per_mol_of_atoms": 0.52, "density_g_per_cm3": 7.1, "volume_Å3_per_atom": 16.55, "magnetic_order": "none", "formation_energy_with_spin_orbit_eV_per_atom": -0.401, "band_gap_with_spin_orbit_eV": 0.0, "states_at_fermi_level_with_spin_orbit_per_eV_per_atom": 0.23, "dimensions_of_bonding": 3, "is_polar": false, "nearest_neighbours_Å": {"Mg–Pd": 2.53, "Mg–Ir": 2.65}, "neighbours": {"Mg1": "1 Pd at 2.53 Å, 3 Ir at 2.65 Å and 6 Mg (3 at 2.84 and 3 at 3.14 Å)", "Mg2": "3 Pd at 2.72 Å, 4 Ir (1 at 2.84 and 3 at 2.90 Å) and 7 Mg (1 at 2.87, 3 at 3.04 and 3 at 3.14 Å)", "Mg3": "4 Ir (1 at 2.72 and 3 at 3.06 Å) and 7 Mg (6 at 2.84 and 1 at 2.87 Å)", "Ir": "11 Mg at 2.65 to 3.06 Å", "Pd": "8 Mg (2 at 2.53 and 6 at 2.72 Å) [cube]"}, "shortest_distances_of_other_pairs_Å": {"Ir–Pd": 3.32}, "lowest_mixture_of_other_formulas": [{"formula": "Mg3Ir", "space_group": "P6_3cm", "share_of_atoms": 0.667, "formation_energy_eV_per_atom": -0.35, "structure_is_from": "the Materials Project"}, {"formula": "Mg4IrPd3", "space_group": "P4/mmm", "share_of_atoms": 0.296, "formation_energy_eV_per_atom": -0.645, "structure_is_by_analogy": true}, {"formula": "MgIr", "space_group": "Cmce", "share_of_atoms": 0.037, "formation_energy_eV_per_atom": -0.401, "structure_is_from": "the Materials Project"}], "energy_above_that_mixture_meV_per_atom": 24}, "structure": {"cell": {"a": 4.518, "c": 8.427}, "sites": [["Mg", "2c", 0, 0, 0.3], ["Mg", "2d", "1/3", "2/3", 0.0928], ["Mg", "2d", "1/3", "2/3", 0.4328], ["Ir", "2d", "1/3", "2/3", 0.7561], ["Pd", "1a", 0, 0, 0]], "relaxed_in": "r²SCAN", "before_relaxation": {"source": "a calculated one from the Alexandria database", "space_group": "P-3m1", "cell": {"a": 4.553, "c": 8.523}, "sites": [["Mg", "2c", 0, 0, 0.3003], ["Mg", "2d", "1/3", "2/3", 0.0928], ["Mg", "2d", "1/3", "2/3", 0.4323], ["Ir", "2d", "1/3", "2/3", 0.7538], ["Pd", "1a", 0, 0, 0]]}}, "notes_on_the_results": {"notes": ["No lower state came from starting with parallel spins."]}, "run_times": {"relaxation_and_ground_state": ["The learned potential PET-MAD, first guess at the structure, which DFT may not use (9 atoms): 13 s on 4 vCPUs (AMD EPYC).", "Our DFT code, r²SCAN single point, 5 runs (9 atoms): from 7 s (243 k-points, light settings) to 15 s (726 k-points) on 4 vCPUs, summing to 57 s.", "Our DFT code, r²SCAN relaxation (9 atoms, 320 k-points, 5 steps): 7 s on 16 vCPUs (AMD EPYC).", "Our DFT code, r²SCAN single point with band energies (9 atoms, 375 k-points, bands at 208 k-points): 10 s on 16 vCPUs (AMD EPYC).", "Our DFT code, r²SCAN single point with density of states (9 atoms, 196 k-points, 1,568-point k-mesh for the density of states): 8 s on 16 vCPUs (AMD EPYC).", "Our DFT code, r²SCAN+SOC single point with density of states (9 atoms, 196 k-points, 1,568-point k-mesh for the density of states): 17 s on 16 vCPUs (AMD EPYC).", "Together these used 16 vCPU-minutes."]}}